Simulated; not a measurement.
{"formula": "As4S4", "space_group": "C2/c", "property": "spin–orbit splittings at the band edges", "method": {"name": "r²SCAN with spin–orbit coupling", "program": "dft", "known_error": "In our tests on 11 semiconductors with no atom heavier than tellurium, r²SCAN's split-off energies were typically 5% under the measured ones (in Carrier and Wei, arXiv:cond-mat/0403409), while its gaps are usually too narrow, and its spin splittings have had only one test against measurement (Sakano et al., arXiv:1205.3005)."}, "notes": ["The bands, and so the gap, were made self-consistent with spin–orbit coupling, with no atom moved.", "The crystal has an inversion, which with time reversal keeps every level twofold, so no band's spins are split.", "Coordinates of k are in the reciprocal axes of the conventional cell."], "caution": "The crystal's structure or ground state is in some doubt; see the notes after the results.", "structure": {"cell": {"a": 9.956, "b": 9.287, "c": 8.893, "beta": 102.72}, "sites": [["As", "8f", 0.0027, 0.2048, 0.4462], ["As", "8f", 0.1622, 0.4038, 0.3735], ["S", "4e", 0, 0.0528, 0.25], ["S", "4e", 0, 0.5564, 0.25], ["S", "8f", 0.2015, 0.3047, 0.1587]], "relaxed_in": "r²SCAN+rVV10", "starting_structure": "a measured one from the Crystallography Open Database"}, "values": {"r²SCAN_gap_without_the_coupling_eV": 1.88, "r²SCAN_gap_with_the_coupling_eV": 1.88, "valence_top_at": "Γ", "conduction_bottom_at": "near k = (0.67, 0, −0.54)", "valence_spin_splitting_meV": 0, "valence_spin_splitting_coefficient_α_eV_Å": 0, "conduction_spin_splitting_meV": 0, "conduction_spin_splitting_coefficient_α_eV_Å": 0}, "measured": ["Measured on AsS (realgar, P21/c): band gap 2.5 eV.", "Measured on As4S4 (realgar, P21/c): optical gap 2.4 eV (photoconductivity)."], "ground_state": {"method": "r²SCAN+rVV10", "program": "dft", "energy_above_hull_meV_per_atom": 0, "magnetic_order": "none"}, "notes_on_the_results": {"notes": ["Without the coupling, neither edge is a threefold level that lies clear of the other bands, so no split-off energy is given.", "The remaining notes are on the crystal's structure and ground state.", "In our tests on crystals of molecules, so narrow a gap in r²SCAN+rVV10 was typically 25 to 40% narrower than HSE06's, which may itself be too narrow."]}, "run_times": {"this_property": ["r²SCAN single point, 2 runs (16 atoms): 5 s (24 k-points) and 18 s (120 k-points) on 4 vCPUs (Intel Xeon 6975P-C).", "r²SCAN single point with band energies, 4 runs (16 atoms, 24 k-points): from 18 s (bands at 15 k-points) to 43 s (bands at 79 k-points) on 4 vCPUs, summing to 2.1 min.", "r²SCAN+SOC single point with band energies (16 atoms, 24 k-points, with a search for the band edges over many further k-points): 19 s on 16 vCPUs (AMD EPYC).", "Together these used 15 vCPU-minutes."]}}